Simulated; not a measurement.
{"formula": "C5H5Br3GaN", "space_group": "P2_1/c", "property": "orbital make-up of the electronic states", "method": {"name": "r²SCAN+rVV10, with Löwdin's projections of the states", "program": "our DFT code", "known_error": "In our tests on 61 crystals, our DFT code and VASP agreed within 0.05 eV on a centre and 1 point on a share nine times in ten, but another choice of orbitals often changes a share by 10 to 60% of itself, and typically moves a centre by 0.1 eV, or by 0.3 for an early metal's d and 0.7 for a metal's p."}, "notes": ["Our DFT code projects the states on free atoms' orbitals, made orthogonal by Löwdin's method, and our own script averages over energy, so counts and shares are approximate.", "A shell's centre is the mean energy of the middle 80% of its filled states, over all its element's atoms, and its marks are the means around their 10% and 90% points. Its count includes its share of the bonds, so a formally empty shell has one too.", "What a shell has below the lowest energy that is counted, as in the 2s bands of N, O and F, is left out, so its count can be short.", "Energies are from the valence-band top, and states are counted down to −12 eV, or −17 for Ga 4s. A shell may have gaps between its marks, so its centre is a mean and needn't be a level. Weight in a distant band can pull a mark far out, and the centre too.", "The shares of the highest filled and the lowest empty state are means over any states that are degenerate with them. Those within 0.3 eV can differ, since a flatter band nearby can outweigh that state.", "The rest of the states lies in shells that aren't named, such as most elements' outer s, or in no orbital, as between the atoms.", "These states are calculated without spin–orbit coupling, which would split Br 4p.", "The remaining notes are on the crystal's structure and ground state.", "In a crystal of molecules, the gap in r²SCAN+rVV10 was typically 35 to 45% narrower than by G₀W₀ in our tests."], "structure": {"cell": {"a": 6.628, "b": 16.055, "c": 10.112, "beta": 116.76}, "sites": [["N", "4e", 0.2312, 0.1955, 0.2218], ["H", "4e", 0.1041, 0.7127, 0.4283], ["H", "4e", 0.1052, 0.5381, 0.7134], ["H", "4e", 0.2002, 0.5625, 0.4365], ["H", "4e", 0.4373, 0.6689, 0.13], ["H", "4e", 0.4958, 0.0165, 0.3699], ["Ga", "4e", 0.3097, 0.1857, 0.7193], ["C", "4e", 0.0214, 0.167, 0.1371], ["C", "4e", 0.0292, 0.5833, 0.3676], ["C", "4e", 0.1411, 0.0278, 0.2162], ["C", "4e", 0.3577, 0.0578, 0.3034], ["C", "4e", 0.3969, 0.1422, 0.3045], ["Br", "4e", 0.0305, 0.1243, 0.5112], ["Br", "4e", 0.3418, 0.1248, 0.9355], ["Br", "4e", 0.3415, 0.6876, 0.7827]], "relaxed_in": "r²SCAN+rVV10", "starting_structure": "a measured one from the Crystallography Open Database"}, "values": {"filled_shells": {"N 2p": {"electrons_per_atom": 3.5, "centre_eV": -4.84, "lower_mark_eV": -9.8, "upper_mark_eV": -1.5}, "H 1s": {"electrons_per_atom": 0.7, "centre_eV": -5.36, "lower_mark_eV": -9.6, "upper_mark_eV": -2.7}, "Ga 4s": {"electrons_per_atom": 0.9, "centre_eV": -6.85, "lower_mark_eV": -13.9, "upper_mark_eV": -3.8}, "Ga 4p": {"electrons_per_atom": 1.0, "centre_eV": -2.31, "lower_mark_eV": -5.0, "upper_mark_eV": -1.3}, "C 2p": {"electrons_per_atom": 2.8, "centre_eV": -4.42, "lower_mark_eV": -9.4, "upper_mark_eV": -0.9}, "Br 4p": {"electrons_per_atom": 5.4, "centre_eV": -0.93, "lower_mark_eV": -2.8, "upper_mark_eV": -0.1}}, "shares_within_0.3_eV_of_the_valence_band_top_percent": {"Br 4p": 93, "C 2p": 5, "the rest": 1}, "shares_within_0.3_eV_of_the_conduction_band_bottom_percent": {"C 2p": 71, "N 2p": 22, "Br 4p": 1, "Ga 4p": 1, "the rest": 4}, "shares_of_the_highest_filled_state_percent": {"Br 4p": 98, "C 2p": 1}, "shares_of_the_lowest_empty_state_percent": {"C 2p": 72, "N 2p": 20, "Ga 4p": 2, "Br 4p": 1, "the rest": 5}}, "ground_state": {"method": "r²SCAN+rVV10", "program": "our DFT code", "energy_above_hull_meV_per_atom": 138, "magnetic_order": "none"}, "run_times": {"this_property": ["Our DFT code, r²SCAN+rVV10 single point with density of states (60 atoms, 36 k-points, 216-point k-mesh for the density of states): 2.6 min on 16 vCPUs (Intel Xeon)."]}}